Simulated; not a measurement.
{"formula": "Li2Cr(CO3)(PO4)", "space_group": "P2_1", "property": "band gap", "method": {"name": "HSE06, without phonons or spin–orbit coupling", "program": "dft", "known_error": "In our tests on 44 magnetic insulators of 3d metals, HSE06 missed the measured gap, mostly an edge of absorption, by 0.7 eV on average, and was usually too wide."}, "notes": ["Whether the gap is direct is judged in the zone of the magnetic cell, which is twice as large as the crystal's primitive cell and folds its bands.", "Excitations within a partly filled d shell can absorb light far below this gap.", "The remaining notes are on the crystal's structure and ground state.", "r²SCAN+U can choose the wrong magnetic order, or give one to a crystal that really has none."], "structure": {"cell": {"a": 4.977, "b": 6.304, "c": 8.227, "beta": 95.97}, "sites": [["Li", "2a", 0.2086, 0, 0.0999], ["Li", "2a", 0.2642, 0.2806, 0.7221], ["Cr", "2a", 0.2054, 0.4919, 0.3237], ["C", "2a", 0.3261, 0.4923, 0.047], ["P", "2a", 0.2707, 0.9954, 0.4176], ["O", "2a", 0.0738, 0.4901, 0.0782], ["O", "2a", 0.1341, 0.0141, 0.5733], ["O", "2a", 0.1635, 0.8073, 0.3074], ["O", "2a", 0.2094, 0.1838, 0.3009], ["O", "2a", 0.4002, 0.4645, 0.908], ["O", "2a", 0.4216, 0.467, 0.5392], ["O", "2a", 0.4952, 0.5199, 0.1764]], "relaxed_in": "r²SCAN+U (U = 1 eV on Cr)", "starting_structure": "a calculated one from the Materials Project"}, "values": {"band_gap_eV": 5.19, "gap_type": "indirect, but nearly direct", "least_direct_gap_eV": 5.22, "sizes_of_the_largest_moments_within_atomic_spheres_μB": {"Cr": 2.46}}, "ground_state": {"method": "r²SCAN+U", "program": "dft", "energy_above_hull_meV_per_atom": 27, "band_gap_eV": 3.61, "magnetic_order": "antiferromagnetic"}, "run_times": {"this_property": ["HSE06 single point with band energies (48 atoms, 12 k-points, bands at 8 k-points, spin-polarised): 3.2 min on 16 vCPUs (Intel Xeon)."]}}